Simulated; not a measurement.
{"material": "amorphous SiO₂/largely crystalline HfO₂ with an oxide layer of 50% Ge and 50% Zr", "family": "dipole layers between amorphous silica and largely crystalline hafnia", "design": {"dopant": "Ge", "codopant": "Zr", "share": 50}, "added_cations_1e14_per_cm2": {"Ge": 3.63, "Zr": 3.63}, "method": "Learned potentials made this structure. NEP89 quenched the two films, and PET-MAD relaxed them, and then, with every mass set to 25 u, melted the middle of the stack at 5000 K, held it at 3200 K for 4.5 ps, cooled it to 1400 K in 9 ps and then to 100 K, and relaxed it. r²SCAN at 500 eV (PAW, Γ point, dipole correction) then relaxed it for up to 12 steps, towards 0.12 eV/Å. Atoms tagged 0 stayed where the potentials put them, and those tagged 2 moved as one body. The undoped stacks' and crystalline oxides' values were calculated beforehand in the DFT code, with the same PAW files. A threshold shift is the vacuum step of a blank, which is the same stack with a layer of HfO₂, less this stack's.", "check_against_measurements": "This method missed its check: for six elements, differences between mean shifts were 0.32 V off, where 0.25 was allowed and predicting no change gives 0.44. That supports a large change's direction, and not its size. The other quantities are unchecked. No measured shift was compared for Ge. No measured shift was compared for Zr.", "limits": "There is no silicon channel, gate metal or fixed charge, and the layer was put at the interface by hand. The potentials have no explicit long-range electrostatics. PET-MAD's energies favour large dipoles more than r²SCAN's do, so it probably exaggerates differences between layers. The slab's free faces can set its gap. The melt's height is fixed by an assumed volume for each oxide, which the added thickness mostly repeats.", "note": "This is one small glass. Its step scatters from glass to glass by 0.6 to 1.2 V, depending on the layer, so only the mean of many is a prediction. A state's shares are as the DFT code divides it among the atoms, and another division would give other shares.", "zero_of_the_shifts": "The blank only adds HfO₂ to HfO₂, which should shift nothing, yet its vacuum step lies 0.26 ± 0.05 V from that of the stack with no layer, for an unknown cause. So the zero of these shifts is unsure by about that much, and those from the blank were mostly more negative than the measured ones. This layer's mean shift is negative from the blank and positive from the stack with no layer, so the calculation doesn't show which way it moves a threshold.", "threshold_shift_of_all_cells_V": {"mean": -0.046, "standard_error": 0.062, "cells": 127, "mean_from_the_stack_with_no_layer": 0.218}, "r2SCAN": {"vacuum_step_hafnia_less_silica_eV": -1.724, "slab_gap_eV": 3.96, "highest_filled_state_shares": {"O": 0.96, "Si": 0.03, "Hf": 0.0, "Ge": 0.0, "Zr": 0.01}, "lowest_empty_state_shares": {"O": 0.42, "Si": 0.01, "Hf": 0.55, "Ge": 0.01, "Zr": 0.01}, "threshold_shift_V": 0.718, "largest_force_left_eV_per_angstrom": 0.092, "dopants": {"Ge": {"effective_coordination_number": 3.94, "oxygen_bond_angstrom": 1.752, "share_of_its_oxygens_on_Si": 0.53, "share_of_its_oxygens_on_Hf": 0.27}, "Zr": {"effective_coordination_number": 5.19, "oxygen_bond_angstrom": 2.051, "share_of_its_oxygens_on_Si": 0.29, "share_of_its_oxygens_on_Hf": 0.62}}, "Si_O_Si_bridges": 41, "oxygens_on_one_Si": 14, "O_O_bonds": 0}, "structure_from_the_learned_potentials": {"cell_angstrom": [10.5, 10.5, 29.0], "elements": "O Si O Si O O O O O O Si O Si O O O O Si O Si O O O Si O O Si O O O O Si Si Si O O Si O Si O O O O O O O Si Si Si O Si O Si Si O Si O O O O Si O Si Si O O O O O O Si O O Hf O O Hf Hf Hf Hf O Hf O O Hf O Hf Hf Hf Hf O Hf O O O Hf O O Hf Hf O O O O O O O O O O O Hf Hf O O O O O Hf O Hf Hf O Hf Hf O O O Hf O O O O O O O Hf O O O O O O O O O O O Ge O O Ge Zr O O Ge O O O O Zr O Zr O Zr Ge O O", "tags": "011100111010010010100100011001100000111000110001110100000111101111111011211212222112122221111221122112222122121211212221211211122221121111121211111111111111111111111111", "positions_angstrom": [[3.092, 1.121, 7.571], [1.209, 9.343, 10.56], [5.546, 5.743, 9.449], [6.941, 6.905, 12.354], [2.183, 6.984, 5.78], [3.866, 6.94, 7.821], [1.431, 2.163, 9.569], [0.05, 8.294, 10.062], [5.452, 1.966, 13.383], [9.058, 6.115, 8.489], [6.416, 0.001, 10.608], [5.565, 9.463, 7.413], [1.804, 0.98, 8.537], [3.056, 1.373, 12.788], [3.583, 2.873, 5.757], [0.832, 9.074, 6.419], [6.1, 5.475, 12.106], [8.568, 6.41, 6.979], [1.894, 10.07, 9.314], [7.041, 9.083, 7.975], [3.903, 4.361, 8.054], [9.743, 5.375, 12.898], [1.005, 6.893, 8.092], [4.42, 4.039, 6.54], [9.868, 6.897, 6.09], [7.702, 6.64, 10.873], [9.24, 6.235, 14.18], [9.535, 0.22, 5.411], [8.294, 2.97, 8.04], [0.26, 3.348, 11.527], [6.035, 8.203, 12.474], [8.001, 0.454, 5.943], [0.483, 0.132, 6.145], [3.167, 1.306, 5.966], [6.786, 10.088, 5.206], [8.024, 4.979, 6.356], [3.266, 5.465, 11.971], [1.127, 9.869, 13.836], [8.042, 10.394, 16.042], [7.524, 7.674, 7.221], [7.779, 2.079, 5.765], [0.487, 0.898, 7.592], [6.986, 9.287, 9.598], [7.367, 3.919, 10.275], [7.997, 10.326, 7.473], [5.934, 3.531, 6.747], [3.774, 6.914, 6.176], [7.819, 2.532, 9.544], [4.002, 2.639, 13.291], [0.827, 2.318, 13.841], [7.532, 3.424, 6.689], [3.588, 3.111, 14.867], [3.947, 5.738, 8.927], [5.308, 9.598, 5.816], [4.627, 8.132, 5.465], [0.841, 7.464, 6.568], [4.285, 0.281, 5.399], [6.655, 1.409, 9.725], [7.901, 6.968, 13.646], [0.592, 0.572, 11.433], [0.194, 2.054, 10.619], [4.343, 5.45, 5.712], [10.38, 6.777, 9.297], [6.674, 5.362, 10.553], [3.795, 6.83, 12.609], [9.197, 1.87, 10.116], [3.885, 3.962, 12.357], [3.124, 5.655, 10.308], [2.257, 8.898, 11.628], [1.712, 0.873, 5.334], [0.344, 4.938, 11.835], [2.683, 6.698, 18.186], [3.711, 3.068, 21.788], [6.523, 8.107, 18.45], [3.477, 3.526, 17.731], [8.912, 8.314, 23.742], [3.516, 10.24, 16.306], [10.209, 3.063, 23.371], [2.297, 8.316, 22.27], [4.961, 3.064, 23.372], [6.432, 10.064, 21.98], [6.343, 0.988, 18.238], [3.957, 9.577, 14.522], [8.961, 6.563, 21.785], [9.19, 10.053, 19.685], [8.911, 1.316, 23.742], [10.208, 6.563, 23.37], [10.21, 10.063, 23.371], [7.546, 1.314, 22.267], [1.432, 5.055, 18.215], [0.064, 10.054, 18.187], [4.142, 3.071, 19.704], [5.378, 6.489, 18.07], [8.961, 10.062, 21.785], [3.663, 8.316, 23.746], [6.655, 4.83, 18.425], [4.929, 10.159, 11.125], [3.662, 4.82, 23.746], [2.296, 4.817, 22.271], [3.996, 6.468, 19.68], [2.549, 8.297, 20.168], [0.853, 4.814, 23.793], [3.662, 1.317, 23.745], [8.912, 4.815, 23.743], [1.184, 6.566, 21.982], [2.66, 9.999, 18.266], [8.962, 3.064, 21.784], [6.105, 8.313, 23.79], [7.658, 0.944, 19.802], [6.434, 3.063, 21.982], [8.868, 5.173, 15.321], [4.96, 10.063, 23.372], [1.27, 1.162, 18.521], [10.334, 8.305, 19.969], [6.104, 1.313, 23.793], [7.867, 6.576, 18.183], [1.183, 3.064, 21.983], [1.183, 10.066, 21.982], [7.547, 4.814, 22.267], [7.79, 8.401, 20.052], [2.296, 1.315, 22.271], [9.26, 6.583, 19.648], [10.206, 1.356, 19.905], [7.546, 8.314, 22.267], [3.984, 9.86, 19.755], [5.206, 4.82, 19.957], [5.151, 8.217, 19.979], [3.711, 10.065, 21.787], [4.96, 6.563, 23.371], [6.432, 6.563, 21.98], [3.712, 6.567, 21.786], [7.89, 4.812, 20.152], [5.91, 2.907, 18.595], [0.854, 8.314, 23.794], [7.69, 1.364, 16.695], [2.519, 1.44, 20.076], [9.426, 3.266, 19.596], [9.521, 9.975, 15.598], [10.466, 4.929, 19.845], [0.854, 1.313, 23.795], [8.003, 2.34, 14.046], [6.104, 4.813, 23.793], [2.669, 4.75, 20.027], [7.346, 0.309, 11.958], [5.139, 9.69, 17.853], [2.104, 1.222, 16.509], [0.184, 5.686, 10.413], [10.299, 7.392, 14.639], [4.591, 3.111, 16.387], [1.746, 5.292, 12.498], [7.04, 10.296, 14.752], [6.973, 1.077, 13.486], [1.265, 2.949, 15.696], [9.959, 2.482, 16.108], [4.853, 1.363, 16.593], [1.389, 0.901, 13.093], [8.376, 3.707, 17.942], [0.123, 6.656, 18.05], [0.728, 3.078, 18.3], [6.087, 4.039, 16.322], [4.155, 8.836, 12.58], [1.663, 8.822, 16.298], [1.282, 8.289, 18.431], [4.965, 1.088, 19.805], [8.256, 3.331, 15.786], [0.366, 8.959, 15.128], [1.424, 4.795, 16.267], [7.691, 9.564, 17.471]]}, "structure_after_r2SCAN": {"cell_angstrom": [10.5, 10.5, 29.0], "elements": "O Si O Si O O O O O O Si O Si O O O O Si O Si O O O Si O O Si O O O O Si Si Si O O Si O Si O O O O O O O Si Si Si O Si O Si Si O Si O O O O Si O Si Si O O O O O O Si O O Hf O O Hf Hf Hf Hf O Hf O O Hf O Hf Hf Hf Hf O Hf O O O Hf O O Hf Hf O O O O O O O O O O O Hf Hf O O O O O Hf O Hf Hf O Hf Hf O O O Hf O O O O O O O Hf O O O O O O O O O O O Ge O O Ge Zr O O Ge O O O O Zr O Zr O Zr Ge O O", "tags": "011100111010010010100100011001100000111000110001110100000111101111111011211212222112122221111221122112222122121211212221211211122221121111121211111111111111111111111111", "positions_angstrom": [[3.092, 1.121, 7.571], [1.13, 9.329, 10.472], [5.517, 5.71, 9.494], [6.893, 6.787, 12.342], [2.183, 6.984, 5.78], [3.866, 6.94, 7.821], [1.401, 2.136, 9.583], [-0.044, 8.291, 9.996], [5.362, 1.786, 13.211], [9.058, 6.115, 8.489], [6.357, -0.09, 10.52], [5.565, 9.463, 7.413], [1.804, 0.98, 8.537], [2.984, 1.212, 12.538], [3.583, 2.873, 5.757], [0.832, 9.074, 6.419], [6.083, 5.34, 12.132], [8.568, 6.41, 6.979], [1.88, 10.035, 9.248], [7.041, 9.083, 7.975], [3.903, 4.361, 8.054], [9.634, 5.244, 12.796], [1.005, 6.893, 8.092], [4.42, 4.039, 6.54], [9.868, 6.897, 6.09], [7.671, 6.52, 10.88], [9.156, 6.064, 14.101], [9.535, 0.22, 5.411], [8.294, 2.97, 8.04], [0.053, 3.268, 11.41], [5.978, 8.077, 12.4], [8.001, 0.454, 5.943], [0.483, 0.132, 6.145], [3.167, 1.306, 5.966], [6.786, 10.088, 5.206], [8.024, 4.979, 6.356], [3.177, 5.323, 11.885], [1.0, 9.695, 13.647], [7.944, 10.169, 15.855], [7.524, 7.674, 7.221], [7.779, 2.079, 5.765], [0.487, 0.898, 7.592], [6.993, 9.201, 9.582], [7.299, 3.804, 10.262], [7.997, 10.326, 7.473], [5.934, 3.531, 6.747], [3.774, 6.914, 6.176], [7.756, 2.44, 9.494], [3.922, 2.468, 13.069], [0.763, 2.136, 13.612], [7.532, 3.424, 6.689], [3.469, 2.902, 14.639], [3.947, 5.738, 8.927], [5.308, 9.598, 5.816], [4.627, 8.132, 5.465], [0.841, 7.464, 6.568], [4.285, 0.281, 5.399], [6.573, 1.329, 9.647], [7.827, 6.866, 13.65], [0.496, 0.423, 11.288], [0.09, 1.96, 10.53], [4.343, 5.45, 5.712], [10.37, 6.766, 9.276], [6.639, 5.251, 10.574], [3.705, 6.674, 12.549], [9.112, 1.699, 10.023], [3.838, 3.812, 12.166], [3.048, 5.614, 10.249], [2.188, 8.824, 11.51], [1.712, 0.873, 5.334], [0.257, 4.832, 11.752], [2.523, 6.427, 17.914], [3.535, 2.775, 21.499], [6.364, 7.824, 18.167], [3.337, 3.267, 17.456], [8.735, 8.021, 23.453], [3.405, 10.004, 16.102], [10.032, 2.77, 23.082], [2.121, 8.023, 21.981], [4.784, 2.77, 23.083], [6.256, 9.77, 21.691], [6.201, 0.745, 18.002], [3.84, 9.416, 14.309], [8.784, 6.27, 21.496], [9.015, 9.773, 19.384], [8.735, 1.023, 23.453], [10.032, 6.27, 23.081], [10.033, 9.769, 23.082], [7.369, 1.02, 21.978], [1.255, 4.806, 17.965], [-0.09, 9.778, 17.905], [3.977, 2.799, 19.431], [5.213, 6.219, 17.796], [8.784, 9.769, 21.496], [3.486, 8.023, 23.457], [6.491, 4.567, 18.162], [4.871, 10.047, 11.008], [3.486, 4.527, 23.458], [2.12, 4.524, 21.982], [3.836, 6.191, 19.397], [2.398, 8.014, 19.888], [0.676, 4.521, 23.504], [3.486, 1.024, 23.456], [8.735, 4.522, 23.454], [1.007, 6.272, 21.693], [2.51, 9.748, 18.033], [8.786, 2.771, 21.495], [5.929, 8.02, 23.502], [7.489, 0.693, 19.586], [6.257, 2.77, 21.693], [8.78, 4.988, 15.224], [4.783, 9.77, 23.083], [1.108, 0.894, 18.252], [10.172, 8.049, 19.701], [5.928, 1.02, 23.504], [7.709, 6.301, 17.907], [1.006, 2.771, 21.694], [1.007, 9.772, 21.693], [7.37, 4.52, 21.978], [7.622, 8.108, 19.772], [2.119, 1.022, 21.982], [9.097, 6.317, 19.372], [10.037, 1.065, 19.615], [7.369, 8.021, 21.978], [3.84, 9.58, 19.493], [5.042, 4.551, 19.686], [5.003, 7.932, 19.698], [3.535, 9.772, 21.498], [4.783, 6.27, 23.082], [6.256, 6.27, 21.691], [3.535, 6.273, 21.498], [7.727, 4.535, 19.879], [5.752, 2.649, 18.341], [0.677, 8.021, 23.506], [7.618, 1.132, 16.521], [2.345, 1.169, 19.807], [9.285, 2.993, 19.348], [9.406, 9.75, 15.369], [10.303, 4.674, 19.597], [0.677, 1.02, 23.506], [7.908, 2.145, 13.866], [5.928, 4.519, 23.504], [2.508, 4.468, 19.747], [7.31, 0.159, 11.844], [5.01, 9.436, 17.59], [1.989, 0.969, 16.267], [0.19, 5.676, 10.386], [10.268, 7.179, 14.506], [4.483, 2.872, 16.137], [1.675, 5.073, 12.435], [6.909, 10.093, 14.595], [6.864, 0.885, 13.352], [1.192, 2.726, 15.476], [9.881, 2.241, 15.857], [4.746, 1.128, 16.354], [1.353, 0.707, 12.919], [8.24, 3.443, 17.709], [-0.044, 6.404, 17.79], [0.59, 2.82, 18.062], [5.971, 3.8, 16.082], [4.086, 8.677, 12.416], [1.58, 8.593, 16.079], [1.131, 8.025, 18.171], [4.794, 0.821, 19.532], [8.187, 3.115, 15.592], [0.28, 8.768, 14.931], [1.265, 4.574, 16.025], [7.594, 9.321, 17.272]]}, "run_times": ["melt and quench of 2 cells with the learned potential PET-MAD, 64 runs (168 atoms): 2,109 to 6,136 s each on 4 vCPUs (AMD EPYC, Intel Xeon).", "r²SCAN relaxation, 128 runs (168 atoms): 109 to 1,569 s each on 16 vCPUs (AMD EPYC, Intel Xeon).", "HSE06 single point, 4 runs (168 atoms): 424 to 1,477 s each on 16 vCPUs (AMD EPYC, Intel Xeon)."]}